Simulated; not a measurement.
{"fragment": "cyclo[C(CH3)CH2CH2CHCH]", "formula": "C6H9", "face": "Rh(211)", "about": "Part of a network of reactions for the thermal atomic layer deposition of Rh on itself. The slab was cut from the crystal at rev-vdW-DF2's lattice (a = 3.811 Å), and is 8.4 Å thick, with its lowest 50% of atoms held. It has (111) terraces three atoms wide, between (100) steps. In rev-vdW-DF2's tests of this slab with Cl, CO and an adatom, a finer k-mesh than the energies' moved an energy of adsorption by up to 0.02 eV (1.3%), a wider cell (where the site was the same) by 0.006 eV (0.4%), and more held layers by 0.03 eV (1.7%), where the percentages are of those energies' mean size. The clean slab has no moment in rev-vdW-DF2, but r²SCAN+rVV10 has a magnetic state that is 2 meV an atom lower, which isn't used.", "method": "Plane-wave PAW DFT. rev-vdW-DF2 made the structures and vibrations, from starts that learned potentials proposed, and r²SCAN+rVV10, optB88-vdW and RPBE are single points on those structures. optB88-vdW is close kin to rev-vdW-DF2, so their agreement shows little, and RPBE has no dispersion, so it binds large fragments too weakly. A star marks what is adsorbed. Each fragment is alone in its cell on a clean face, where a film that grows is crowded and rough. Energies are electronic, with no zero-point energy unless they say so. The slab is Rh72, with its lowest 36 atoms held, in a cell of 1.07 nm² by 25 Å, with a dipole correction. Its k-mesh is 2×2 shifted for structures and 3×3 for energies, which are extrapolated from a Gaussian smearing of 0.2 eV. Each energy had a search for lower electronic states. rev-vdW-DF2's also tested for a magnet, and the other methods have spin only where it found one. Free molecules and solids were relaxed in rev-vdW-DF2 too, in cells and meshes of their own, and each method has one cutoff for them and the slab. Atoms count as bonded within 1.22 times the sum of their covalent radii plus 0.1 Å, and hollows of different stacking aren't told apart. Wavenumbers are with the slab held still, so by the reduced mass the stretch of a bond to one of its atoms is too low, by up to about half where that atom is much the lighter.", "search": "The learned potential PET-MAD relaxed 112 starts, which were made by docking it at random sites. It then tried 96 changes to the lowest. Another learned potential relaxed 144 more starts. DFT relaxed 5 of the proposed structures.", "known_errors": ["Against 9 binding energies of H, O and small molecules on Ru, Rh and Ir, derived from measurements, the mean absolute error was 0.33 eV (29% of the mean size) in rev-vdW-DF2, 0.49 (43%) in r²SCAN+rVV10, 0.33 (29%) in optB88-vdW and 0.29 (25%) in RPBE. In rev-vdW-DF2, all of them were too strong. RPBE's error is mostly that of NH₃ and two alkanes, which it binds too weakly or not at all. In rev-vdW-DF2, 7 differences between them of over 0.2 eV (0.61 on average) were 25% off, and 100% had the right sign. So rev-vdW-DF2 missed our pass mark (0.2 eV and 25%, with differences under 50% off and 85% right in sign). Trends between faces are barely tested. No measured case had a halogen, a precursor or a large ligand, or was on Mo or a compound.", "A random 75 early fragments were searched again, about three times as hard and from another seed. In rev-vdW-DF2 that found a state over 0.1 eV lower (3% of a mean formation energy) in 6 of them, by at most 0.8 eV. The larger ones among them had had about 50 to 65 starts on PET-MAD, where later ones have 112."], "first_starts_that_became_something_else_on_PET-MAD": {"cyclo[C(CH3)CCHCH2CH2]* + H*": 5, "cyclo[C(CH3)CH2CH2CCH]* + H*": 2}, "formation_energy_eV": {"reaction": "6 CH4(g) → cyclo[C(CH3)CH2CH2CHCH]* + 7.5 H2(g)", "rev-vdW-DF2": 3.51, "r²SCAN+rVV10": 3.91, "optB88-vdW": 3.51, "RPBE": 5.64, "range": "2.13 eV, 51% of their mean size (0.40 eV without RPBE)", "signs": "agree"}, "in_rev-vdW-DF2": {"bonded": "C to 1 Rh (×3)", "bonds_to_the_slab_Å": {"C5–Rh(s)": [2.14], "C6–Rh(s)": [2.25], "C8–Rh(s)": [2.11]}, "own_bonds_Å": {"C1–C5": 1.5, "C5–C6": 1.43, "C6–C8": 1.46, "C8–C10": 1.53, "C5–C13": 1.52, "C10–C13": 1.55}, "bader_charge_e": -0.04, "bader_charges_e": {"C1": 0.01, "C5": -0.07, "C6": -0.1, "C8": -0.1, "C10": 0.03, "C13": 0.02}, "work_function_eV": {"clean": 5.15, "with_it": 4.29}, "d_band_centre_of_the_bonded_atoms_when_clean_eV": -1.6, "largest_move_of_a_slab_atom_Å": 0.08, "wavenumbers_cm-1": "56 60 65 145 178 195 239 314 338 392 507 576 695 760 803 819 868 886 908 948 984 991 1032 1121 1143 1188 1208 1221 1259 1298 1332 1373 1386 1407 1420 1435 2649 2892 2902 2914 2921 2946 2989 3010 3075", "poses_and_their_eV_above_it_on_the_structures_mesh": [["C to 1 Rh (×3)", 0.0], ["C to 1 Rh (×3)", 0.03], ["C to 1 Rh (×4); H to 1 Rh", 0.09]], "structure_Å": "C1 0.00 0.00 2.64; H2 -0.32 0.91 2.05; H3 0.12 0.38 3.67; H4 -0.81 -0.74 2.63; C5 1.29 -0.56 2.12; C6 1.59 -1.96 2.09; H7 0.87 -2.75 2.33; C8 3.03 -2.20 2.06; H9 3.42 -3.09 2.56; C10 3.72 -0.86 2.33; H11 4.51 -0.63 1.60; H12 4.20 -0.90 3.32; C13 2.59 0.21 2.31; H14 2.54 0.75 3.27; H15 2.75 0.97 1.53; Rh(s) 1.02 -1.13 0.07; Rh(s) 3.09 -2.85 0.05"}, "run_times": ["a search for a fragment's poses with the learned potential PET-MAD (87 atoms): 1,015 s on 16 vCPUs (Intel Xeon).", "relaxations with a learned potential, and not DFT (87 atoms): 16 s on one shared H100.", "rev-vdW-DF2 relaxation of a slab, 6 runs (72 to 87 atoms): 34 to 431 s each on 16 vCPUs (AMD EPYC).", "rev-vdW-DF2 single point on a slab, with a search for lower electronic states, 3 runs (72 to 87 atoms): 25 to 567 s each on 16 vCPUs (AMD EPYC, Intel Xeon).", "r²SCAN+rVV10 single point on a slab, with a search for lower electronic states, 2 runs (72 to 87 atoms): 122 to 199 s each on 16 vCPUs (AMD EPYC).", "optB88-vdW single point on a slab, with a search for lower electronic states, 2 runs (72 to 87 atoms): 38 to 82 s each on 16 vCPUs (AMD EPYC).", "RPBE single point on a slab, with a search for lower electronic states, 2 runs (72 to 87 atoms): 29 to 93 s each on 16 vCPUs (AMD EPYC, Intel Xeon).", "rev-vdW-DF2 force constants of an adsorbate by finite differences in the DFT code, 3 runs (87 atoms): 499 to 1,218 s each on 16 vCPUs (AMD EPYC, Intel Xeon)."]}